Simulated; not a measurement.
{"formula": "Ba3CaTiWO9", "space_group": "P6_3mc", "property": "Raman spectrum", "method": {"name": "harmonic modes at Γ, from force constants, Born charges and Raman tensors by perturbation theory in r²SCAN, with Placzek's formula for a powder's areas at 532 nm and 300 K, off resonance", "program": "The DFT code, with our own scripts for the modes, their symmetries and their areas", "known_error": "In our tests on 40 insulators, half of 110 measured Raman lines were met within 1.4%, and nine in ten within 7%; none of those crystals had an imaginary mode at Γ."}, "notes": ["Strongest means of largest area. Widths aren't calculated, and a narrow line may stand taller.", "A mode whose frequency is imaginary or zero has no Raman strength.", "Only a few kinds of bond are examined in naming a mode's motion, so it may also stretch others.", "Polar modes are given at their transverse frequencies, with only the Raman area that is scattered within about 15 cm⁻¹ of those. Their longitudinal and oblique waves scatter at other frequencies, and are left out of the lines, the total and the shares.", "A negative frequency is an imaginary one.", "Stability away from Γ wasn't calculated.", "The values leave out spin–orbit coupling.", "The remaining notes are on the crystal's structure and ground state.", "In a wide-gap oxide of Ti, V, Nb, Ta, Mo or W, the gap in r²SCAN is typically 0 to 15% below the measured edge of absorption, by our tests."], "caution": "Some of these results are doubtful; see the notes after them.", "values": {"lines_allowed_by_symmetry": 40, "strongest_line_cm-1": null, "strongest_line_percent_of_area": null, "strongest_line_efficiency_1e-9_per_cm_per_sr": null, "total_efficiency_1e-9_per_cm_per_sr": null, "lines": [{"frequency_cm-1": -65, "symmetry": "E1", "area_percent_of_strongest": null, "kinetic_energy_and_motion": "O 95%"}, {"frequency_cm-1": 39, "symmetry": "E2", "area_percent_of_strongest": null, "kinetic_energy_and_motion": "Ba 44%, W 29%, O 25%"}, {"frequency_cm-1": 50, "symmetry": "E2", "area_percent_of_strongest": null, "kinetic_energy_and_motion": "Ba 41%, O 37%"}, {"frequency_cm-1": 63, "symmetry": "A1", "area_percent_of_strongest": null, "kinetic_energy_and_motion": "Ba 69%"}, {"frequency_cm-1": 69, "symmetry": "E2", "area_percent_of_strongest": null, "kinetic_energy_and_motion": "O 51%, Ba 49%"}, {"frequency_cm-1": 73, "symmetry": "A1", "area_percent_of_strongest": null, "kinetic_energy_and_motion": "Ba 98%"}, {"frequency_cm-1": 77, "symmetry": "E1", "area_percent_of_strongest": null, "kinetic_energy_and_motion": "Ba 86%"}, {"frequency_cm-1": 91, "symmetry": "E2", "area_percent_of_strongest": null, "kinetic_energy_and_motion": "O 48%, Ba 46%"}, {"frequency_cm-1": 93, "symmetry": "E1", "area_percent_of_strongest": null, "kinetic_energy_and_motion": "Ba 73%, O 21%"}, {"frequency_cm-1": 95, "symmetry": "E1", "area_percent_of_strongest": null, "kinetic_energy_and_motion": "Ba 77%"}, {"frequency_cm-1": 99, "symmetry": "E2", "area_percent_of_strongest": null, "kinetic_energy_and_motion": "Ba 95%"}, {"frequency_cm-1": 102, "symmetry": "A1", "area_percent_of_strongest": null, "kinetic_energy_and_motion": "Ba 78%"}, {"frequency_cm-1": 127, "symmetry": "E2", "area_percent_of_strongest": null, "kinetic_energy_and_motion": "O 50%, W 29%, Ba 17%"}, {"frequency_cm-1": 151, "symmetry": "E1", "area_percent_of_strongest": null, "kinetic_energy_and_motion": "O 69%, W 17%"}, {"frequency_cm-1": 173, "symmetry": "E1", "area_percent_of_strongest": null, "kinetic_energy_and_motion": "O 54%, Ti 22%"}, {"frequency_cm-1": 177, "symmetry": "E2", "area_percent_of_strongest": null, "kinetic_energy_and_motion": "O 56%, Ti 25%"}, {"frequency_cm-1": 249, "symmetry": "A1", "area_percent_of_strongest": null, "kinetic_energy_and_motion": "O 46%, W 38%"}, {"frequency_cm-1": 262, "symmetry": "E2", "area_percent_of_strongest": null, "kinetic_energy_and_motion": "O 82%, Ca 16%"}, {"frequency_cm-1": 268, "symmetry": "E1", "area_percent_of_strongest": null, "kinetic_energy_and_motion": "Ca 66%, O 28%"}, {"frequency_cm-1": 283, "symmetry": "A1", "area_percent_of_strongest": null, "kinetic_energy_and_motion": "Ca 62%, O 32%"}, {"frequency_cm-1": 284, "symmetry": "E1", "area_percent_of_strongest": null, "kinetic_energy_and_motion": "O 91%"}, {"frequency_cm-1": 297, "symmetry": "E2", "area_percent_of_strongest": null, "kinetic_energy_and_motion": "Ca 53%, O 39%"}, {"frequency_cm-1": 306, "symmetry": "E2", "area_percent_of_strongest": null, "kinetic_energy_and_motion": "O 81%, W 16%"}, {"frequency_cm-1": 315, "symmetry": "E1", "area_percent_of_strongest": null, "kinetic_energy_and_motion": "O 93%"}, {"frequency_cm-1": 342, "symmetry": "A1", "area_percent_of_strongest": null, "kinetic_energy_and_motion": "O 49%, Ti 27%, Ca 21%"}, {"frequency_cm-1": 351, "symmetry": "E2", "area_percent_of_strongest": null, "kinetic_energy_and_motion": "O 59%, Ti 28%"}, {"frequency_cm-1": 352, "symmetry": "E1", "area_percent_of_strongest": null, "kinetic_energy_and_motion": "O 47%, Ti 25%"}, {"frequency_cm-1": 413, "symmetry": "A1", "area_percent_of_strongest": null, "kinetic_energy_and_motion": "O 59%, Ti 34%"}, {"frequency_cm-1": 430, "symmetry": "E2", "area_percent_of_strongest": null, "kinetic_energy_and_motion": "O 96%"}, {"frequency_cm-1": 430, "symmetry": "E1", "area_percent_of_strongest": null, "kinetic_energy_and_motion": "O 94%"}, {"frequency_cm-1": 476, "symmetry": "A1", "area_percent_of_strongest": null, "kinetic_energy_and_motion": "O 89%"}, {"frequency_cm-1": 508, "symmetry": "E1", "area_percent_of_strongest": null, "kinetic_energy_and_motion": "O 98%; stretches W–O"}, {"frequency_cm-1": 508, "symmetry": "E2", "area_percent_of_strongest": null, "kinetic_energy_and_motion": "O 98%; stretches W–O"}, {"frequency_cm-1": 609, "symmetry": "A1", "area_percent_of_strongest": null, "kinetic_energy_and_motion": "O 96%; stretches W–O"}, {"frequency_cm-1": 661, "symmetry": "E1", "area_percent_of_strongest": null, "kinetic_energy_and_motion": "O 80%, Ti 19%; stretches Ti–O"}, {"frequency_cm-1": 661, "symmetry": "E2", "area_percent_of_strongest": null, "kinetic_energy_and_motion": "O 79%, Ti 20%; stretches Ti–O"}, {"frequency_cm-1": 677, "symmetry": "E2", "area_percent_of_strongest": null, "kinetic_energy_and_motion": "O 95%; stretches W–O"}, {"frequency_cm-1": 677, "symmetry": "E1", "area_percent_of_strongest": null, "kinetic_energy_and_motion": "O 93%; stretches W–O"}, {"frequency_cm-1": 791, "symmetry": "A1", "area_percent_of_strongest": null, "kinetic_energy_and_motion": "O 95%; stretches Ti–O"}, {"frequency_cm-1": 854, "symmetry": "A1", "area_percent_of_strongest": null, "kinetic_energy_and_motion": "O 96%; stretches W–O"}], "optical_modes_by_where_symmetry_allows_them": {"Raman": "15E2", "Raman and infrared": "11A1 + 14E1", "neither Raman nor infrared": "3A2 + 12B1 + 3B2"}, "mean_electronic_permittivity": 4.05}, "structure": {"cell": {"a": 5.927, "c": 14.751}, "sites": [["Ba", "2a", 0, 0, 0], ["Ba", "2b", "1/3", "2/3", 0.1365], ["Ba", "2b", "1/3", "2/3", 0.8444], ["Ca", "2a", 0, 0, 0.2436], ["Ti", "2b", "1/3", "2/3", 0.5977], ["W", "2b", "1/3", "2/3", 0.4038], ["O", "6c", 0.1749, 0.8251, 0.6527], ["O", "6c", 0.1781, 0.8219, 0.3379], ["O", "6c", 0.4817, 0.5183, 0.4902]], "relaxed_in": "r²SCAN", "starting_structure": "a calculated one from the Materials Project"}, "ground_state": {"method": "r²SCAN", "program": "dft", "energy_above_hull_meV_per_atom": 20, "magnetic_order": "none"}, "notes_on_the_results": {"notes": ["Its lines under 50 cm⁻¹ aren't counted among the strongest, in the shares or in the efficiencies. They lie close to the laser's own line, and their areas go nearly as the inverse square of an unsure frequency. As calculated, and in percent of the strongest line above 50 cm⁻¹, the area is 11 at 39 cm⁻¹.", "By the unsettled areas, the line of largest area above 50 cm⁻¹, at 854 cm⁻¹ and of symmetry A1, has an efficiency of 151 × 10⁻⁹ per cm and steradian, and 20% of the area of all the transverse lines above 50 cm⁻¹. Together, they have 758 × 10⁻⁹ per cm and steradian.", "The line at 73 cm⁻¹ is 91% as strong as the strongest, so a small error could make them change places.", "No strongest line or area counts as a value, since the structure is unstable as calculated.", "In the vibration at 854 cm⁻¹, with the largest move of an atom taken as 0.1 Å, the first-order changes of length include +0.07 Å for Ti–O (1.82 Å long), +0.03 to +0.10 Å for W–O (1.87 to 1.99 Å long, and changing most at 1.87), −0.10 to −0.06 Å for Ca–O (2.24 to 2.30 Å long, and changing most at 2.30), −0.03 Å for Ti–W (2.86 Å long) and −0.03 to 0.00 Å for Ba–O (2.87 to 3.37 Å long, and changing most at 2.87).", "For the three strongest lines above 50 cm⁻¹ by the unsettled areas, the sites with at least 15% of the kinetic energy are: O2 (65%) and O1 (23%) in the A1 line at 854 cm⁻¹; Ba2 (52%) and Ba3 (44%) in the A1 line at 73 cm⁻¹; Ba1 (64%) and Ba2 (20%) in the E2 line at 99 cm⁻¹. An element's sites are numbered in the structure's order.", "An imaginary frequency means that in r²SCAN the crystal would distort along that vibration. Moving the atoms along the vibration at 75i cm⁻¹ would lower the space group to P6_3.", "An imaginary mode, A2 at 75i cm⁻¹, isn't Raman-active, and so isn't among the lines."]}, "run_times": {"this_property": ["r²SCAN DFPT Γ-point phonons, permittivity and Born charges with their ground state (30 atoms, 32 k-points, further k-points of its own for the field's response): 2.1 min on 16 vCPUs (AMD EPYC).", "r²SCAN DFPT Raman tensors and χ⁽²⁾ with their ground state (30 atoms, 18 k-points, 50-point k-mesh for the density and further k-points of its own for the field's response): 6.8 min on 16 vCPUs (Intel Xeon).", "Together these used 2.4 vCPU-hours."]}}